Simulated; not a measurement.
{"formula": "La8P3Te3S", "space_group": "R-3m", "property": "orbital make-up of the electronic states", "method": {"name": "r²SCAN+rVV10, with Löwdin's projections of the states", "program": "our DFT code", "known_error": "In our tests on 61 crystals, our DFT code and VASP agreed within 0.05 eV on a centre and 1 point on a share nine times in ten, but another choice of orbitals often changes a share by 10 to 60% of itself, and typically moves a centre by 0.1 eV, or by 0.3 for an early metal's d and 0.7 for a metal's p."}, "notes": ["Our DFT code projects the states on free atoms' orbitals, made orthogonal by Löwdin's method, and our own script averages over energy, so counts and shares are approximate.", "A shell's centre is the mean energy of the middle 80% of its filled states, over all its element's atoms, and its marks are the means around their 10% and 90% points. Its count includes its share of the bonds, so a formally empty shell has one too.", "Energies are from the Fermi level, and states are counted down to −12 eV, or −17 for La 5d, P 3p, Te 5s, Te 5p and S 3p. A shell may have gaps between its marks, so its centre is a mean and needn't be a level. Weight in a distant band can pull a mark far out, and the centre too.", "Densities of states are of both spins, and are converged to about 5%, except beside narrow peaks and in dips. Those at the Fermi level are averaged over about 0.1 eV, so beside a steep edge they take in its tail.", "The rest of the states lies in shells that aren't named, such as most elements' outer s, or in no orbital, as between the atoms. Most metals' empty p shells aren't projected on, so their neighbours' counts and shares take in part of that weight.", "The d shell of La is wide enough to take in part of the neighbours' states, so its weight in the filled states and at the Fermi level can be too high.", "The f shell of La is empty in the free atom, so its count is mixed in from other states, and its weight in the filled states and at the Fermi level depends much on the projection.", "These states are calculated without spin–orbit coupling, which would split Te 5p."], "structure": {"cell": {"a": 8.629, "c": 22.038}, "sites": [["La", "6c", 0, 0, 0.2386], ["La", "18h", 0.1642, 0.8358, 0.0937], ["P", "9d", 0.5, 0, 0.5], ["Te", "9e", 0.5, 0, 0], ["S", "3b", 0, 0, 0.5]], "relaxed_in": "r²SCAN+rVV10", "starting_structure": "a calculated one from the Alexandria database"}, "values": {"filled_shells": {"La 5d": {"electrons_per_atom": 2.1, "centre_eV": null, "lower_mark_eV": null, "upper_mark_eV": -0.2}, "La 4f": {"electrons_per_atom": 0.2, "centre_eV": -2.26, "lower_mark_eV": -5.2, "upper_mark_eV": -0.2}, "P 3p": {"electrons_per_atom": 3.7, "centre_eV": -2.66, "lower_mark_eV": -3.6, "upper_mark_eV": -2.3}, "Te 5s": {"electrons_per_atom": 1.6, "centre_eV": -11.82, "lower_mark_eV": -12.0, "upper_mark_eV": -11.5}, "Te 5p": {"electrons_per_atom": 4.4, "centre_eV": -3.53, "lower_mark_eV": -4.4, "upper_mark_eV": -2.4}, "S 3p": {"electrons_per_atom": 4.5, "centre_eV": -4.47, "lower_mark_eV": -4.7, "upper_mark_eV": -3.9}}, "states_at_the_fermi_level_per_eV_per_atom": 0.48, "mean_states_per_eV_per_atom_in_ranges_from_the_fermi_level": {"−1.5 to 0 eV": 0.31, "−0.3 to 0 eV": 0.79, "0 to 0.3 eV": 0.46, "0 to 1.5 eV": 0.85}, "shares_at_the_fermi_level_percent": {"La 5d": 75, "La 4f": 9, "Te 5p": 3, "P 3p": 2, "S 3p": 1, "the rest": 9}, "states_at_the_fermi_level_per_eV_per_atom_of_its_element": {"La 5d": 0.67, "La 4f": 0.082, "P 3p": 0.056, "Te 5s": 0.002, "Te 5p": 0.067, "S 3p": 0.057}}, "ground_state": {"method": "r²SCAN+rVV10", "program": "our DFT code", "energy_above_hull_meV_per_atom": 56, "magnetic_order": "none"}, "notes_on_the_results": {"notes": ["Part of La 5d lies far down, among the s bands, which pull its lower mark down to −7.8 eV, and can pull its centre too, which comes out at −2.55 eV, so neither is given as a value.", "Within 1.5 eV of the Fermi level the density of states, per eV and atom and averaged over about 0.1 eV, is highest (1.99) at the upper end of that range. Unaveraged, it is under 0.002, as in a gap or a very light band, from about −1.77 to −1.17 eV."]}, "run_times": {"this_property": ["Our DFT code, r²SCAN+rVV10 single point with density of states (15 atoms, 5×5×5 k-mesh, 10×10×10 k-mesh for the density of states): 53 s on 16 vCPUs (AMD EPYC)."]}}